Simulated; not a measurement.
{"formula": "Mg4Al3", "space_group": "P6/mmm", "property": "Bader charges", "method": {"name": "r²SCAN, with Bader's analysis of the density", "program": "our DFT code", "known_error": "In our tests on over 100 crystals, our DFT code's and VASP's mean charges of an element differed by 0.01 e in the median, and by about 0.3 e at most, in perchlorates, where our DFT code's match a calculation with all the electrons."}, "notes": ["A Bader charge is not an oxidation state: in a salt it's usually smaller, and in an alloy it also counts how the atoms share the space.", "Our own script averages the atoms' charges, and gives any maximum of the density on a bond between two like atoms of a non-metal or metalloid to those atoms.", "Electrons between the atoms, as in an electride, count as an atom's unless the density has a maximum there."], "caution": "Some of these results are doubtful; see the notes after them.", "structure": {"cell": {"a": 5.367, "c": 5.58}, "sites": [["Mg", "2c", "1/3", "2/3", 0], ["Mg", "2e", 0, 0, 0.2481], ["Al", "3g", 0.5, 0, 0.5]], "relaxed_in": "r²SCAN", "starting_structure": "a calculated one from the Alexandria database"}, "values": {"mean_charges_e": {"Mg": null, "Al": -1.3}, "mean_basin_volumes_Å3": {"Mg": 11.4, "Al": 29.7}, "electrons_outside_the_atoms_per_formula_unit": null}, "ground_state": {"method": "r²SCAN", "program": "our DFT code", "energy_above_hull_meV_per_atom": 39, "magnetic_order": "none"}, "notes_on_the_results": {"notes": ["The density has maxima away from the nuclei, whose 0.46 electrons per formula unit belong to no atom.", "Some are so faint that a small change of the density could remove them. Mg has +1.09 e with them and about +0.98 without, so its charge is not settled.", "The basins leave out 3% of the cell, where the density is under 0.001 electrons per bohr³ or belongs to no atom."]}, "run_times": {"this_property": ["Our DFT code, r²SCAN single point with Bader charges (7 atoms, 9×9×9 k-mesh): 16 s on 4 vCPUs (AMD EPYC)."]}}